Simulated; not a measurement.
{"formula": "GdPdSb", "space_group": "P6_3mc", "property": "altermagnetism and spin splitting", "method": {"name": "r²SCAN", "program": "dft", "known_error": "Its classing of a given order agreed with a second analysis for all 137 antiferromagnets in our tests, so it is as sure as the calculated order and structure."}, "notes": ["The values leave out spin–orbit coupling.", "The remaining notes are on the crystal's structure and ground state.", "A real form can lie above another if it is made at high pressure or temperature. DFT can also misrank two forms, as r²SCAN puts rutile above anatase, and hcp Co above bcc.", "r²SCAN can choose the wrong magnetic order in a metal."], "caution": "The crystal's structure or ground state is in some doubt; see the notes after the results.", "structure": {"cell": {"a": 4.595, "c": 7.511}, "sites": [["Gd", "2a", 0, 0, 0], ["Pd", "2b", "1/3", "2/3", 0.1719], ["Sb", "2b", "1/3", "2/3", 0.7732]], "relaxed_in": "r²SCAN", "starting_structure": "a calculated one from the Materials Project"}, "values": {"is_altermagnet": false, "largest_spin_moment_within_a_sphere_μB": 7.07, "best_other_order_less_best_altermagnet_meV_per_magnetic_atom": -6.0}, "ground_state": {"method": "r²SCAN", "program": "dft", "energy_above_hull_meV_per_atom": 43, "magnetic_order": "antiferromagnetic", "kind_of_order_is_decided_in_this_method": false}, "notes_on_the_results": {"notes": ["In the calculated order, spins are parallel out to 3.76 Å, and opposed in 2/3 of the Gd–Gd pairs at 4.60 Å and in 2/3 at 5.93 Å. The real crystal's pattern can be another.", "It isn't an altermagnet, since a translation takes one spin's atoms to the other's, which makes the two spins' bands the same at every k-point. Of the orders that were searched, the best altermagnet lies 6 meV per Gd higher. That compares the best order of each sort on the structure and k-points of the search's rougher runs, and so leaves out what each gains by relaxing.", "The remaining notes are on the crystal's structure and ground state.", "The crystal lies 43 meV per atom above another structure of this formula, one built by analogy with a form of YPdSb, in space group F-43m.", "The magnetic order is undecided, since the lowest states are too close to rank with confidence."]}}